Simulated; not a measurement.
{"formula": "ErWO4Br", "space_group": "P-1", "property": "relaxed structure and formation energy", "method": {"name": "r²SCAN", "program": "our DFT code", "known_error": "On compounds of trivalent lanthanides with 4f in the core in our tests, it missed measured volumes by 1.5% and five formation enthalpies by 0.1 eV per atom on average. Its competing phases and elements may have used any of our builds. Put on one zero, their energies agreed within 0.13 meV per atom in nine of ten, but about one magnetic run in fifty ended in another state."}, "notes": ["The values with spin–orbit coupling rest on a further run, with no atom moved. All the others leave it out. In our tests on six compounds, our DFT code and VASP differed by 0.01 eV per atom on average in the coupling's effect on the formation energy.", "The hull is built from a list of measured and predicted phases of these elements, in the same method. Most of those were relaxed by a learned potential and then loosely by DFT, which in a few left the potential's cell as it was.", "A label such as Er1 counts that element's sites, in the structure's order.", "Our list of phases has no other structure of this formula, so none was compared.", "Er is calculated as trivalent, with its 4f electrons held in the core, so their moment and levels are left out. Its PAW file is pslibrary's, regenerated with an added f projector that was set by agreement with VASP.", "Holding 4f in the core leaves false steps in formation energy from one lanthanide to the next. In our tests against measurement, and relative to La₂O₃, the sesquioxides in plain r²SCAN are bound too weakly by 0.4 eV for each Pr, 0.25 for Nd and 0.1 for Sm, and too strongly by up to 0.1 for Tb to Er and 0.2 for Tm. Gd's and Lu's, with 4f in the valence, are 0.15 and 0.2 too weak on that scale. The steps are smaller in alloys. The energy above the hull mostly cancels these steps. A frozen 4f shell overstates the lanthanides' contraction. In our r²SCAN tests against measured cells, insulators' volumes were typically 2% too large with Pr or Nd and 1 to 2% too small with Dy to Tm, against 0.5% too large with Y, La or Lu.", "The gap in r²SCAN is usually too narrow, but the 4f levels that are left out, above all Pr's and Tb's, can really lie inside a wide gap, and make the real one narrower still.", "Its values with spin–orbit coupling are our DFT code's without it, plus the changes that VASP finds in r²SCAN, since our DFT code can't add it with our PAW files that hold 4f electrons in the core."], "values": {"formation_energy_eV_per_atom": -2.76, "energy_above_hull_meV_per_atom": 0, "band_gap_eV": 2.93, "gap_is_direct": false, "least_direct_gap_eV": 3.18, "density_g_per_cm3": 6.7, "volume_Å3_per_atom": 17.53, "magnetic_order_without_4f_moments": "none", "formation_energy_with_spin_orbit_eV_per_atom": -2.74, "band_gap_with_spin_orbit_eV": 2.87, "least_direct_gap_with_spin_orbit_eV": 3.1, "dimensions_of_bonding": 3, "is_polar": false, "nearest_neighbours_Å": {"W–O": 1.76, "Er–O": 2.21, "Er–Br": 2.87}, "neighbours": {"Er1": "6 O at 2.21 to 2.37 Å and 1 Br at 3.01 Å [1 more Br at 3.96 Å]", "Er2": "4 O at 2.21 to 2.38 Å and 3 Br (2 at 2.87 and 1 at 2.91 Å)", "W1 and W2": "4 O at 1.76 to 1.83 Å [WO₄ tetrahedron, angles 105 to 116°]", "O1 and O4": "1 W at 1.82 to 1.83 Å and 2 Er at 2.25 to 2.38 Å", "O2, O3, O5, O6, O7 and O8": "1 W at 1.76 to 1.78 Å and 1 Er at 2.21 to 2.26 Å", "Br1": "2 Er at 2.87 and 2.91 Å (107° apart)", "Br2": "2 Er at 2.87 and 3.01 Å (136° apart)"}, "shortest_distances_of_other_pairs_Å": {"Er–W": 3.51, "Er–Er": 3.71, "W–W": 3.74}, "lowest_mixture_of_other_formulas": [{"formula": "Er2W3O12", "space_group": "C2/c", "share_of_atoms": 0.809, "formation_energy_eV_per_atom": -2.885, "structure_is_from": "the Materials Project"}, {"formula": "ErBr3", "space_group": "C2/m", "share_of_atoms": 0.191, "formation_energy_eV_per_atom": -2.153, "structure_is_by_analogy": true}], "energy_above_that_mixture_meV_per_atom": -15}, "structure": {"cell": {"a": 6.923, "b": 7.189, "c": 10.793, "alpha": 102.31, "beta": 108.38, "gamma": 95.24}, "sites": [["Er", "2i", 0.1238, 0.3349, 0.235], ["Er", "2i", 0.1688, 0.0991, 0.7316], ["W", "2i", 0.2239, 0.8169, 0.133], ["W", "2i", 0.2675, 0.584, 0.6254], ["O", "2i", 0.0906, 0.0091, 0.1858], ["O", "2i", 0.1504, 0.7372, 0.9561], ["O", "2i", 0.1515, 0.6262, 0.1983], ["O", "2i", 0.1575, 0.7782, 0.704], ["O", "2i", 0.1604, 0.5006, 0.4462], ["O", "2i", 0.2295, 0.3906, 0.697], ["O", "2i", 0.4648, 0.3476, 0.3332], ["O", "2i", 0.4937, 0.8922, 0.2034], ["Br", "2i", 0.2354, 0.9866, 0.4786], ["Br", "2i", 0.313, 0.2771, 0.0165]], "relaxed_in": "r²SCAN", "before_relaxation": {"source": "a calculated one from the Materials Project", "space_group": "P-1", "cell": {"a": 6.931, "b": 7.187, "c": 10.799, "alpha": 102.29, "beta": 108.47, "gamma": 95.16}, "sites": [["Er", "2i", 0.1237, 0.3345, 0.2352], ["Er", "2i", 0.1685, 0.0998, 0.7321], ["W", "2i", 0.2249, 0.8163, 0.1325], ["W", "2i", 0.2672, 0.5842, 0.6255], ["O", "2i", 0.0907, 0.0091, 0.1855], ["O", "2i", 0.1508, 0.7355, 0.9548], ["O", "2i", 0.1527, 0.6248, 0.1984], ["O", "2i", 0.1576, 0.7798, 0.7047], ["O", "2i", 0.1589, 0.4991, 0.4454], ["O", "2i", 0.2295, 0.3906, 0.6983], ["O", "2i", 0.464, 0.3478, 0.3335], ["O", "2i", 0.4958, 0.8924, 0.2035], ["Br", "2i", 0.235, 0.9849, 0.4787], ["Br", "2i", 0.3132, 0.2759, 0.0173]]}}, "notes_on_the_results": {"notes": ["DFT reaches this structure both by itself and after a learned potential has taken the relaxation's first steps. No distortion of lower symmetry was looked for, except any that an order of spins or orbitals brings, so the crystal may be unstable against one.", "Through its 6 O and 1 Br, Er1 shares an edge with 1 Er, and corners with 1 Er and 6 W. Through its 4 O and 3 Br, Er2 shares edges with 2 Er, and corners with 1 Er and 4 W. Through its 4 O, each W shares corners with 5 Er.", "The formation energy is relative to hcp Er (taken without spin, though weak 5d moments would lower that metal by about 20 meV per atom in r²SCAN with 4f frozen), bcc W, O₂ molecules and solid Br₂.", "The relaxed crystal is itself among the listed phases, one from the Materials Project, and the Materials Project or the COD lists a sample in its space group.", "No moments survive from a start with parallel spins.", "The band gap is indirect, from the zone-boundary point k = (0, 0.5, −0.5) to the zone-boundary point k = (0.5, 0, −0.5). The least direct gap lies at the zone-boundary point k = (0, 0.5, −0.5). Here k is in the reciprocal axes of the conventional cell.", "In VASP's r²SCAN, the gap with spin–orbit coupling is 2.87 eV, against 2.94 eV without it."]}, "run_times": {"relaxation_and_ground_state": ["The learned potential PET-OMat, first guess at the structure, which DFT may not use (28 atoms): 21 s on 4 vCPUs (AMD EPYC).", "Our DFT code, r²SCAN single point, 3 runs (28 atoms): from 14 s (24 k-points, spin-polarised) to 27 s (84 k-points) on 16 vCPUs (AMD EPYC), summing to 59 s.", "Our DFT code, r²SCAN relaxation, 2 runs (28 atoms): 16 s (12 k-points, 5 steps) and 26 s (24 k-points, 11 steps) on 16 vCPUs (AMD EPYC).", "Our DFT code, r²SCAN single point with band energies, 3 runs (28 atoms, 24 k-points): from 12 s (bands at 15 k-points) to 21 s (bands at 92 k-points) on 16 vCPUs (AMD EPYC), summing to 53 s."]}}